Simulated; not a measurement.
{"formula": "ZrGeO4", "space_group": "I4_1/amd", "property": "quasiparticle band gap", "method": {"name": "G₀W₀ from r²SCAN, without phonons or spin–orbit coupling, but for the values that name the coupling", "program": "dft", "known_error": "In our tests on 47 oxides of early transition metals, G₀W₀ from r²SCAN was nearly always too wide: by 0.3 eV on average against ten band gaps, and by 1.2 against 37 edges of absorption. With Ti, V or Cr that is probably partly because our basis is incomplete."}, "notes": ["For the gap with spin–orbit coupling, each band edge is moved as the coupling moves it in r²SCAN.", "Excitons absorb light below this gap: by some tens of meV in a covalent semiconductor, by up to several tenths of an eV in an oxide, and by 1 to 4 eV where molecular ions or separate groups, such as NO₂⁻ or VO₄³⁻, hold them.", "The DFT code gives the quasiparticle levels, and our own scripts extrapolate them in plane waves and k-points and interpolate them onto a denser mesh of k-points.", "Coordinates of k are in the reciprocal axes of the conventional cell."], "caution": "Some of these results are doubtful; see the notes after them.", "values": {"band_gap_eV": 6.89, "gap_type": "direct, or nearly so", "valence_top_at": "Γ", "conduction_bottom_at": "Γ", "least_direct_gap_eV": 6.89, "numerical_error_eV": 0.07, "quasiparticle_weight_at_valence_top": 0.77, "quasiparticle_weight_at_conduction_bottom": 0.83, "gap_between_the_same_states_in_r²SCAN_eV": 5.12, "gap_between_the_same_states_with_bare_exchange_eV": 15.4, "band_gap_with_spin_orbit_eV": 6.9, "least_direct_gap_with_spin_orbit_eV": 6.9}, "structure": {"origin_choice": 2, "cell": {"a": 6.712, "c": 6.276}, "sites": [["Zr", "4a", 0, 0.75, 0.125], ["Ge", "4b", 0, 0.25, 0.375], ["O", "16h", 0, 0.0626, 0.1828]], "relaxed_in": "r²SCAN", "starting_structure": "a calculated one from the Open Quantum Materials Database"}, "ground_state": {"method": "r²SCAN", "program": "dft", "energy_above_hull_meV_per_atom": 20, "band_gap_eV": 5.12, "magnetic_order": "none"}, "notes_on_the_results": {"notes": ["Other k-points, in another valley or along a flat band, lie so near an edge in energy that whether the gap is direct is too close to tell. Taken at face value, the valence band is 0.05 eV lower at the zone-boundary point k = (0.5, 0, 0.5) than at Γ.", "On 64 k-points, with the screening and the empty bands cut off at 100 eV, G₀W₀'s gap is an unconverged 6.62 eV. Extrapolating the mesh, from 32 and 64 points, changes that by 0.00 eV. Extrapolating the basis, by runs with harder PAW files and cutoffs of up to 260 eV on a coarser mesh, and by a remainder that is fitted to higher cutoffs in small cells, changes it by +0.27 eV. The numerical error is about ±0.07 eV, mostly from the basis.", "Spin–orbit coupling changes r²SCAN's gap by under 0.02 eV.", "The remaining notes are on the crystal's structure and ground state.", "The crystal lies 20 meV per atom above another structure of this formula, a measured one (COD 1542115) in space group I4_1/a."]}, "run_times": {"this_property": ["G₀W₀@r²SCAN quasiparticle energies with their ground state, 6 runs (12 atoms): from 8 s (4 k-points, 371 bands, 100 eV screening cutoff) to 58 s (4 k-points, 1,396 bands, 260 eV screening cutoff) on 4 vCPUs (AMD EPYC), summing to 2.9 min.", "r²SCAN single point with band energies, 2 runs (12 atoms, 4×4×4 k-mesh): 5 s (bands at 10 k-points) and 5 s (bands at 1 k-point) on 4 vCPUs (AMD EPYC).", "r²SCAN+SOC single point with band energies (12 atoms, 4×4×4 k-mesh, with a search for the band edges over many further k-points): 6 s on 16 vCPUs (AMD EPYC).", "Together these used 14 vCPU-minutes."]}}